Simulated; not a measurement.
{"material": "amorphous Ga₅₅In₂₃Zn₂₂ oxide", "nominal_atomic_percent": {"Ga": 23.01, "In": 9.62, "O": 58.16, "Zn": 9.21}, "how_its_cells_were_made": "The learned potential PET-MAD-S 1.6 cooled 6 melts of about 98 atoms (starting temperature 3200 to 3500 K) at 71 to 76 K/ps, with its pressure corrected to DFT's, to 45% of their starting temperature, and then to 300 K in a few ps. VASP, in r²SCAN+rVV10 without spin, then relaxed each glass's atoms and volume at 0 K. Springs kept the hot anions from pairing. So fast a quench leaves more disorder than a real glass has, and the composition may really crystallise or unmix.", "cell": "Number 3 of 6. One cell's values scatter about the glass's.", "atoms_in_the_cell": {"Ga": 23, "In": 9, "O": 57, "Zn": 9}, "structure": {"method": "A learned potential's quench, last relaxed in r²SCAN+rVV10 by our DFT code.", "cubic_cell_side_angstrom": 10.626, "positions_angstrom": {"Ga": [[4.41, 1.65, 9.44], [9.14, 6.56, 6.9], [9.46, 9.58, 4.13], [8.15, 8.13, 9.72], [3.32, 8.3, 2.63], [0.3, 2.79, 0.62], [7.36, 5.79, 4.33], [2.74, 0.39, 2.84], [6.26, 7.54, 6.88], [8.95, 9.85, 7.29], [5.94, 10.27, 8.34], [2.03, 9.79, 5.52], [1.04, 7.18, 4.95], [3.29, 9.24, 10.43], [4.73, 4.88, 6.66], [7.37, 5.18, 9.14], [3.5, 3.56, 1.07], [10.37, 4.55, 4.92], [10.17, 5.49, 9.6], [6.3, 6.91, 1.35], [0.2, 1.55, 3.23], [6.73, 2.65, 7.05], [2.03, 6.59, 0.06]], "In": [[9.53, 6.78, 1.87], [5.06, 3.16, 4.01], [1.43, 0.9, 8.43], [5.55, 0.8, 1.71], [8.3, 2.55, 3.74], [8.36, 1.57, 9.71], [2.27, 2.45, 5.71], [6.39, 10.47, 5.03], [1.66, 4.97, 2.74]], "O": [[10.39, 1.31, 10.2], [6.28, 4.35, 7.63], [6.05, 5.51, 0.07], [5.77, 9.37, 6.73], [5.7, 1.51, 8.12], [4.14, 1.57, 3.07], [1.64, 1.06, 4.3], [3.83, 10.08, 1.44], [4.18, 3.26, 5.92], [6.64, 1.97, 5.28], [5.69, 5.09, 4.73], [10.45, 0.19, 7.28], [8.47, 4.44, 4.78], [9.95, 2.91, 2.21], [4.9, 7.33, 2.46], [0.62, 5.85, 1.09], [4.69, 6.75, 6.46], [9.42, 8.12, 7.85], [4.91, 2.54, 0.39], [9.2, 0.62, 3.38], [3.16, 9.55, 3.99], [7.68, 6.97, 5.77], [6.92, 7.08, 8.55], [9.75, 8.82, 10.47], [1.07, 2.8, 7.36], [6.61, 2.86, 2.59], [8.99, 5.21, 8.12], [1.09, 0.42, 1.94], [1.84, 3.06, 1.63], [0.45, 8.98, 4.68], [8.75, 6.33, 10.46], [6.94, 8.38, 0.5], [3.43, 5.13, 8.02], [7.72, 9.97, 8.73], [0.99, 6.61, 9.12], [8.31, 1.95, 7.65], [2.29, 8.1, 1.09], [0.36, 3.91, 9.8], [1.59, 4.18, 4.66], [7.53, 6.12, 2.53], [2.0, 8.08, 6.37], [3.08, 5.05, 0.06], [3.89, 4.44, 2.68], [0.07, 6.01, 6.13], [3.57, 7.59, 9.5], [1.68, 9.8, 9.61], [9.03, 8.6, 2.67], [2.73, 2.23, 9.43], [10.11, 2.6, 4.91], [2.64, 0.46, 6.69], [2.51, 6.82, 3.72], [7.78, 3.57, 10.06], [7.32, 0.68, 0.63], [6.45, 10.14, 3.08], [10.53, 6.05, 3.64], [8.3, 9.78, 5.58], [4.58, 10.38, 9.56]], "Zn": [[2.02, 3.98, 8.7], [4.5, 5.83, 9.59], [7.87, 9.74, 1.66], [4.31, 6.06, 3.83], [0.25, 10.18, 0.52], [6.64, 3.74, 0.92], [0.43, 8.45, 8.93], [3.02, 7.14, 7.62], [9.97, 2.1, 6.75]]}}, "density": {"method": "The volume that VASP's r²SCAN+rVV10 gave after the learned potential's quench.", "known_error": "It was 4% from the measured density (root mean square) in 45 oxide glasses and dense films.", "g_per_cm3": 5.73}, "thermal_conductivity": {"method": "Calculated by the harmonic theory of Allen and Feldman, in r²SCAN+rVV10 without spin, by our plane-wave PAW DFT code. That relaxed the cell's atoms again at its volume, to 0.003 eV/Å, and found its force constants by perturbation theory, at 500 eV and Γ. They were interpolated to 4×4×4 wavevectors, with the long-ranged forces of the Born charges. A mode's diffusivity sums its couplings to the others by the heat flux, and we gave that sum's delta function a Gaussian's standard deviation of 1.1 meV, which is four spacings of the lower half of the modes. The modes have Bose–Einstein statistics, and the structure is frozen at every temperature. Anharmonicity, the long free paths of sound waves, any electrons' heat and a film's interfaces are left out.", "known_error": "It usually reads low, and it failed its check on films. For about 55 bulk oxide glasses at room temperature, it gave a median 0.8 of the measured value, and 0.65 to 1.1 for eight in ten. About a quarter of those were measured as diffusivities, which we multiplied by our own heat capacities. For 19 oxide and nitride films the median was 0.8 too, but that range was 0.5 to 1.6, and it predicted the changes between one laboratory's films no better than assuming none. In–Zn and In–Ga–Zn oxides read 0.45 to 0.75, and no oxide of Hf or Zr could be checked. Other temperatures are nearly unchecked, and the cold values can be much lower still, as Si₃N₄'s was at 100 K.", "cautions": ["Some of these results are doubtful; see the notes after them."], "at_300_k_w_per_m_k": 0.801, "along_x_y_and_z_at_300_k_w_per_m_k": [0.803, 0.824, 0.775], "by_temperature_w_per_m_k": {"100 K": 0.46, "150 K": 0.602, "200 K": 0.695, "250 K": 0.758, "300 K": 0.801, "400 K": 0.853, "500 K": 0.882, "600 K": 0.899}, "notes_on_the_results": {"cautions": ["In this cell, the Bragg reflections are near or over our limit for a glass, so there may be some crystalline order."]}}, "dielectric_response": {"method": "Perturbation theory in r²SCAN+rVV10 by our DFT code, on a shifted 2×2×2 mesh, with the ions' part from the harmonic modes at Γ. One soft mode can dominate that part in a cell.", "known_error": "These weren't themselves checked against measurements. In 356 oxide cells both constants were a median 2% above those of a method in VASP, whose static constant erred by about 25% against measured oxides. That one was 1.6 to 1.8 times too high for five of nine films with much La or Zr, and only 0.4 to 0.6 of the four highest measured constants, those of Nb₂O₅, SrTa₂O₆, LaLuO₃ and a bismuth borate.", "electronic_dielectric_constant": 3.89, "static_dielectric_constant": 12.6, "mean_born_charges_e": {"Ga": 2.95, "In": 3.2, "O": -2.03, "Zn": 2.11}}, "run_times": ["r²SCAN+rVV10 relaxation, perturbation theory with a field and Allen–Feldman sums in our DFT code (98 atoms): 629 s on 16 vCPUs (AMD EPYC)."]}